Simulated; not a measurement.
{"formula": "KCeVO5", "space_group": "C2/c", "property": "orbital make-up of the electronic states", "method": {"name": "r²SCAN, with Löwdin's projections of the states", "program": "our DFT code", "known_error": "In our tests on 61 crystals, our DFT code and VASP agreed within 0.05 eV on a centre and 1 point on a share nine times in ten, but another choice of orbitals often changes a share by 10 to 60% of itself, and typically moves a centre by 0.1 eV, or by 0.3 for an early metal's d and 0.7 for a metal's p."}, "notes": ["Our DFT code projects the states on free atoms' orbitals, made orthogonal by Löwdin's method, and our own script averages over energy, so counts and shares are approximate.", "A shell's centre is the mean energy of the middle 80% of its filled states, over all its element's atoms, and its marks are the means around their 10% and 90% points. Its count includes its share of the bonds, so a formally empty shell has one too.", "What a shell has below the lowest energy that is counted, as in the 2s bands of N, O and F, is left out, so its count can be short.", "Energies are from the valence-band top, and states are counted down to −12 eV, or −17 for K 3p. A shell may have gaps between its marks, so its centre is a mean and needn't be a level. Weight in a distant band can pull a mark far out, and the centre too.", "The shares of the highest filled and the lowest empty state are means over any states that are degenerate with them. Those within 0.3 eV can differ, since a flatter band nearby can outweigh that state.", "The rest of the states lies in shells that aren't named, such as most elements' outer s, or in no orbital, as between the atoms. Most metals' empty p shells aren't projected on, so their neighbours' counts and shares take in part of that weight.", "The d shell of Ce is wide enough to take in part of the neighbours' states, so its weight in the filled states can be too high.", "These states are calculated without spin–orbit coupling, which would split Ce 4f.", "The remaining notes are on the crystal's structure and ground state.", "In our tests on thirteen oxides of pentavalent V, the gap in r²SCAN was from 13% narrower than the measured one to 30% wider, and more often wider."], "structure": {"cell": {"a": 7.44, "b": 9.875, "c": 7.909, "beta": 113.51}, "sites": [["K", "4e", 0, 0.335, 0.25], ["Ce", "4a", 0, 0, 0], ["V", "4e", 0, 0.6836, 0.25], ["O", "4e", 0, 0.0705, 0.25], ["O", "8f", 0.0931, 0.2157, 0.6261], ["O", "8f", 0.1776, 0.4203, 0.8967]], "relaxed_in": "r²SCAN", "starting_structure": "a calculated one from the Alexandria database"}, "values": {"filled_shells": {"K 3p": {"electrons_per_atom": 6.0, "centre_eV": -11.19, "lower_mark_eV": -11.3, "upper_mark_eV": -11.1}, "Ce 5d": {"electrons_per_atom": 1.4, "centre_eV": -2.6, "lower_mark_eV": -3.6, "upper_mark_eV": -1.2}, "Ce 4f": {"electrons_per_atom": 0.9, "centre_eV": -1.13, "lower_mark_eV": -2.5, "upper_mark_eV": -0.1}, "V 3d": {"electrons_per_atom": 2.9, "centre_eV": -3.07, "lower_mark_eV": -3.6, "upper_mark_eV": -2.4}, "O 2p": {"electrons_per_atom": 4.7, "centre_eV": -1.89, "lower_mark_eV": -3.3, "upper_mark_eV": -0.6}}, "shares_within_0.3_eV_of_the_valence_band_top_percent": {"O 2p": 65, "Ce 4f": 25, "Ce 5d": 1, "the rest": 9}, "shares_within_0.3_eV_of_the_conduction_band_bottom_percent": {"Ce 4f": 95, "V 3d": 2, "O 2p": 2}, "shares_of_the_highest_filled_state_percent": {"O 2p": 60, "Ce 4f": 30, "the rest": 10}, "shares_of_the_lowest_empty_state_percent": {"Ce 4f": 93, "V 3d": 6, "O 2p": 1, "the rest": 1}}, "ground_state": {"method": "r²SCAN", "program": "our DFT code", "energy_above_hull_meV_per_atom": 42, "magnetic_order": "none"}, "notes_on_the_results": {"notes": ["The highest energy at which K 3p holds most of the states is −10.97 eV, and the next band begins 7.10 eV above that."]}, "run_times": {"this_property": ["Our DFT code, r²SCAN single point with density of states (16 atoms, 100 k-points, 800-point k-mesh for the density of states): 27 s on 16 vCPUs (AMD EPYC)."]}}